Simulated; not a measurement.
{"formula": "Bi2Po2S", "space_group": "R-3m", "property": "effective masses", "method": {"name": "r²SCAN+rVV10 without spin–orbit coupling or phonons, as the bare bands' conductivity masses, averaged over each edge's carriers at 300 K", "program": "The DFT code and BoltzTraP2 26.3.1", "known_error": "In our tests on two lead chalcogenides, of whose gaps spin–orbit coupling takes much, masses without it were about four times the measured ones or more."}, "notes": ["A carrier's mass is the harmonic mean over directions.", "The distance to the next band is the least at one k-point, among the states within 0.1 eV of the edge.", "A density-of-states mass gives the effective density of states at 300 K, and can lie under the conductivity mass where a band isn't parabolic.", "The remaining notes are on the crystal's structure and ground state.", "Nearly all the compounds of Po from which the hull is built are copies of like elements' compounds, so a missing competing phase is likelier than usual.", "Without spin–orbit coupling, the gap in r²SCAN+rVV10 of a compound of Pb, Bi or Po can be far wider than the real one, as it is in PbTe and Bi₂Te₃.", "With spin–orbit coupling a gap in r²SCAN+rVV10 is usually too narrow, so it needn't be nearer the real one than the gap without."], "caution": "Some of these results are doubtful; see the notes after them.", "values": {"electron_mass_mₑ": 0.061, "electron_masses_by_direction_mₑ": {"in the ab plane": 0.058, "along c": 0.067}, "electron_density_of_states_mass_mₑ": 0.053, "effective_density_of_conduction_states_at_300_K_per_cm3": 3e+17, "conduction_bottom_at": "Γ", "distance_to_the_next_conduction_band_eV": 0.98, "hole_mass_mₑ": 0.14, "hole_masses_by_direction_mₑ": {"in the ab plane": 0.18, "along c": 0.1}, "hole_density_of_states_mass_mₑ": 0.13, "effective_density_of_valence_states_at_300_K_per_cm3": 1.2e+18, "valence_top_at": "Γ", "distance_to_the_next_valence_band_eV": 0.46}, "structure": {"cell": {"a": 4.32, "c": 30.636}, "sites": [["Bi", "6c", 0, 0, 0.3886], ["Po", "6c", 0, 0, 0.2174], ["S", "3a", 0, 0, 0]], "relaxed_in": "r²SCAN+rVV10", "starting_structure": "a guess, made by putting other elements into another crystal's structure, with its cell estimated from like compounds, by learned potentials and a fit to DFT's volumes"}, "ground_state": {"method": "r²SCAN+rVV10", "program": "dft", "energy_above_hull_meV_per_atom": 0, "magnetic_order": "none"}, "notes_on_the_results": {"notes": ["Spin–orbit coupling, which is left out, takes much of HSE06's gap, so the real masses may be far from these, and even several times lighter.", "With spin–orbit coupling HSE06 leaves little or no gap, so the real crystal may be a semimetal without these band edges.", "The remaining notes are on the crystal's structure and ground state.", "Spin–orbit coupling takes the ground state's density of states at the Fermi level from 0.00 to 0.03 per eV per atom."]}, "run_times": {"this_property": ["r²SCAN+rVV10 single point with band energies (5 atoms, 147 k-points, bands at 48 k-points): 31 s on 4 vCPUs (Intel Xeon).", "r²SCAN+rVV10 single point with band energies, 5 runs (5 atoms, 147 k-points): from 8 s (bands at 268 k-points) to 16 s (bands at 320 k-points) on 16 vCPUs, summing to 56 s.", "BoltzTraP2, band interpolation and Boltzmann transport (5 atoms, 2 bands, 711 irreducible k-points): 40 s on 4 vCPUs (AMD EPYC).", "Together these used 20 vCPU-minutes."]}}